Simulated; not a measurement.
{"formula": "K2LiNiBr6", "space_group": "R-3m", "property": "magnetic ground state among collinear orders", "method": {"name": "r²SCAN+U+rVV10 (U = 2.4 eV on Ni)", "program": "dft", "known_error": "On oxides and halides with a U in our tests, it told rightly whether a magnet has a net moment or is an antiferromagnet in 158 of 184, missed measured ordered moments by 0.3 μB on average, and gave an order to 10 of 11 that really have none. Its competing phases and elements may have used any of our builds. Put on one zero, their energies agreed within 0.13 meV per atom in nine of ten, but about one magnetic run in fifty ended in another state."}, "notes": ["The moments are spins alone, and a site's is that within a sphere whose radius is about 0.4 of its atom's shortest bond.", "A label such as Ni1 counts that element's sites, in the structure's order.", "The polarisation is averaged over about 0.1 eV.", "Moments that are too large can reverse the polarisation's sign, as they do in iron."], "caution": "Some of these results are doubtful; see the notes after them.", "values": {"magnetic_order": "ferrimagnetic", "kind_of_order_is_decided_in_this_method": false, "net_moment_μB_per_formula_unit": 0.1, "magnetisation_T": 0.004, "site_moments_μB": {"Ni1": 1.52, "Ni2": -1.37, "Br1": -0.05, "Br2": 0.06}, "spin_polarisation_at_fermi_level_percent": 2, "list_of_orders": [{"order": "the ground state's order (spins opposed in none of the Ni1–Ni1 pairs at 7.11 Å, none of the Ni2–Ni2 pairs at 7.11 Å and all of the Ni1–Ni2 pairs at 7.46 Å)", "energy_meV_per_magnetic_atom": -1.3}, {"order": "spins opposed in none of the Ni1–Ni1 pairs at 7.11 Å, none of the Ni2–Ni2 pairs at 7.11 Å and half of the Ni1–Ni2 pairs at 7.46 Å", "energy_meV_per_magnetic_atom": -0.3}, {"order": "parallel spins", "energy_meV_per_magnetic_atom": 0}]}, "structure": {"cell": {"a": 7.106, "c": 37.397}, "sites": [["K", "6c", 0, 0, 0.1237], ["K", "6c", 0, 0, 0.2984], ["Li", "6c", 0, 0, 0.4174], ["Ni", "3a", 0, 0, 0], ["Ni", "3b", 0, 0, 0.5], ["Br", "18h", 0.1638, 0.8362, 0.04], ["Br", "18h", 0.1656, 0.8344, 0.4615]], "relaxed_in": "r²SCAN+U+rVV10 (U = 2.4 eV on Ni)", "starting_structure": "a calculated one from the Alexandria database"}, "ground_state": {"method": "r²SCAN+U+rVV10", "program": "dft", "energy_above_hull_meV_per_atom": 85}, "notes_on_the_results": {"notes": ["By their coarse meshes of k-points, the list's energies can be several meV off.", "The magnetic order is undecided, since the lowest states are too close to rank with confidence. One of them has a net moment of 1.0 μB per formula unit, and the values are for another. Spins are parallel out to 7.11 Å, and opposed in all of the Ni1–Ni2 pairs at 7.46 Å and in all at 10.30 Å.", "This is the lowest state found from 12 collinear starts. The list's distances and energies, per Ni, are from rougher runs with fewer k-points, on the structure relaxed from parallel spins. With the full k-points, and relaxed only where that promised a gain, this state lies 0.2 meV per Ni below parallel spins. Relaxing this order promised next to no gain, so its structure is the one to which the parallel start relaxed. The list leaves out further states, from +19.6 up.", "The electrons with a U may settle in several states, and this is the lowest that a search found in this cell.", "It isn't a half-metal: the majority spin has a gap of 1.85 eV, but the Fermi level lies 0.22 eV below it.", "The crystal comes out as a metal with its U, which suits insulators: a U favours moments, and an order of charges or orbitals that would open a gap can be missed."]}}